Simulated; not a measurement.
{"formula": "ScHf3Ru4", "space_group": "Pmmm", "property": "orbital make-up of the electronic states", "method": {"name": "r²SCAN, with Löwdin's projections of the states", "program": "our DFT code", "known_error": "In our tests on 61 crystals, our DFT code and VASP agreed within 0.05 eV on a centre and 1 point on a share nine times in ten, but another choice of orbitals often changes a share by 10 to 60% of itself, and typically moves a centre by 0.1 eV, or by 0.3 for an early metal's d and 0.7 for a metal's p."}, "notes": ["Our DFT code projects the states on free atoms' orbitals, made orthogonal by Löwdin's method, and our own script averages over energy, so counts and shares are approximate.", "A shell's centre is the mean energy of the middle 80% of its filled states, over all its element's atoms, and its marks are the means around their 10% and 90% points. Its count includes its share of the bonds, so a formally empty shell has one too.", "Energies are from the Fermi level, and states are counted down to −12 eV, or −17 for Sc 3d and Hf 5d. A shell may have gaps between its marks, so its centre is a mean and needn't be a level. Weight in a distant band can pull a mark far out, and the centre too.", "Densities of states are of both spins, and are converged to about 5%, except beside narrow peaks and in dips. Those at the Fermi level are averaged over about 0.1 eV, so beside a steep edge they take in its tail.", "The rest of the states lies in shells that aren't named, such as most elements' outer s, or in no orbital, as between the atoms. Most metals' empty p shells aren't projected on, so their neighbours' counts and shares take in part of that weight.", "The d shell of Sc is wide enough to take in part of the neighbours' states, so its weight in the filled states and at the Fermi level can be too high.", "These states are calculated without spin–orbit coupling, which would split Hf 5d."], "values": {"filled_shells": {"Sc 3d": {"electrons_per_atom": 1.8, "centre_eV": -2.07, "lower_mark_eV": -3.8, "upper_mark_eV": -0.6}, "Hf 5d": {"electrons_per_atom": 2.9, "centre_eV": -2.64, "lower_mark_eV": -4.3, "upper_mark_eV": -0.8}, "Ru 4d": {"electrons_per_atom": 7.4, "centre_eV": -2.32, "lower_mark_eV": -3.9, "upper_mark_eV": -1.0}}, "states_at_the_fermi_level_per_eV_per_atom": 0.22, "mean_states_per_eV_per_atom_in_ranges_from_the_fermi_level": {"−1.5 to 0 eV": 0.93, "−0.3 to 0 eV": 0.27, "0 to 0.3 eV": 0.2, "0 to 1.5 eV": 0.36}, "shares_at_the_fermi_level_percent": {"Ru 4d": 34, "Hf 5d": 26, "Sc 3d": 7, "the rest": 33}, "states_at_the_fermi_level_per_eV_per_atom_of_its_element": {"Sc 3d": 0.13, "Hf 5d": 0.15, "Ru 4d": 0.15}}, "structure": {"cell": {"a": 3.224, "b": 4.556, "c": 9.103}, "sites": [["Sc", "1a", 0, 0, 0], ["Hf", "1c", 0, 0, 0.5], ["Hf", "2r", 0, 0.5, 0.2464], ["Ru", "1f", 0.5, 0.5, 0], ["Ru", "1h", 0.5, 0.5, 0.5], ["Ru", "2s", 0.5, 0, 0.2538]], "relaxed_in": "r²SCAN", "starting_structure": "a calculated one from the Alexandria database"}, "ground_state": {"method": "r²SCAN", "program": "our DFT code", "energy_above_hull_meV_per_atom": 0, "magnetic_order": "none"}, "notes_on_the_results": {"notes": ["Within 1.5 eV of the Fermi level the density of states, per eV and atom and averaged over about 0.1 eV, is highest (1.87) at the lower end of that range. Within 1.5 eV of the Fermi level it is lowest (0.15) at +0.65 eV."]}, "run_times": {"this_property": ["Our DFT code, r²SCAN single point with density of states (8 atoms, 352 k-points, 2,400-point k-mesh for the density of states): 30 s on 16 vCPUs (AMD EPYC)."]}}